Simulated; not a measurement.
{"formula": "Co5Ge3", "space_group": "C2/c", "property": "barrier to an atom's migration", "of": {"atom": "Co", "mechanism": "vacancy", "path": "the easiest that leads in all three directions"}, "method": {"name": "r²SCAN in a supercell, on paths from nudged elastic bands in the learned potential PET-OMat", "program": "The DFT code, with UPET 0.3.1 and ASE 3.30 for the paths", "known_error": ""}, "notes": ["The barrier is the least energy, above the lowest form of one isolated vacancy, at which the hops that were found join into one network in three directions. The energy to make the vacancy, its binding to other defects, and zero-point motion are left out.", "The supercell has 64 atoms and repeats every 9.1 Å, with the crystal's lattice held. The vacancy is neutral, since the crystal is a metal.", "The potential's own figures and the size corrections come from structures that the learned potential PET-OMat relaxed and DFT didn't. The potential was trained on PBE.", "Each energy has its own size correction, for the strain between the defect and its periodic copies, which the potential finds in a cell of 320 atoms.", "For such a defect a potential can be much farther from DFT than for a simple ion in a salt. PET-OMat takes no spins as input, and learned mostly from parallel ones.", "An element's sites are numbered in the order in which the structure lists them.", "The search follows a limited number of forms and hops, and can miss a lower path.", "Fixed settings of the search for hops, unless a run says otherwise: BFGS relaxes the defect's forms to 0.015 eV/Å or for 150 steps, whichever comes first. Each hop is first relaxed halfway along, in up to 5 of the roomiest ways past the atoms in between. Only hops that may bear on a barrier, and a few more, get a band, by one of those ways. Another way gets one only if its middle lies below that band's top, so a lower way can be missed. A band starts with 5 to 9 images between its ends, and has springs of 1 eV/Å² and the improved tangent. FIRE moves it to 0.3 eV/Å or for 25 steps, and then, with its top image climbing and looser limits for the others, to 0.04 eV/Å or for 80 steps. A band that passes a resting place is split there. A top image that hasn't settled is then moved on its own, by BFGS. A hop is given up if its ends relax to other places, if over 0.12 eV/Å is left on its top image, or if an atom jumps over 2.2 Å between images. In a larger cell BFGS relaxes each form and saddle to 0.01 eV/Å or for 110 steps, with a saddle kept from moving along its unstable mode, or along its band if none is found. It counts as lost there if its fastest atom's distance to one of its 4 nearest neighbours changes by over 0.3 Å. Any band still running 120 minutes into the search is stopped, and so is any relaxation at 180 minutes.", "Fixed settings of the denser bands in PET-OMat: up to 12 hops that still have no saddle, and may decide the easiest path or the barrier that was asked for, get such bands from two starts, and keep the lower. Those have 7 to 35 images between their ends, whatever number the run has set, and springs of 5 eV/Å². FIRE moves them whole for up to 250 steps, and only then do their top images climb, by BFGS. They are given up 220 minutes into the search, and in this potential the search's other two limits on time are 180 minutes longer than usual.", "Fixed settings of DFT's correction of a hop: it takes up to 10 quasi-Newton steps, which start from the potential's force constants and move no atom over 0.2 Å. They end once the next is predicted to change the energy by under 0.02 eV, or 0.06 after the last that is allowed, and that change is added. A saddle whose first forces reach 0.15 eV/Å (rms) is also tested by a step off it, if any step is left.", "The remaining notes are on the crystal's structure and ground state.", "r²SCAN puts the magnetic metals Cr, Fe and Co too low in energy beside many of their compounds, so one that has been made can seem unstable, most of all where that element is among its competing phases.", "r²SCAN can give a metal moments that are too large, or that the real one lacks, and can choose the wrong order."], "caution": "Some of these results are doubtful; see the notes after them.", "values": {"barrier_in_all_three_directions_eV": 1.59, "hops_calculated_in_DFT": [{"between": "Co3 and Co1", "length_Å": 2.57, "saddle_above_the_lowest_form_eV": 1.45}, {"between": "Co3 and Co2", "length_Å": 2.6, "saddle_above_the_lowest_form_eV": 1.59}, {"between": "Co3 and Co1", "length_Å": 2.52, "saddle_above_the_lowest_form_eV": 1.59}], "neighbours_of_the_moving_atom": {"at_the_limiting_saddle": "3 Ge at 2.33 Å and 2 Co at 2.42 to 2.81 Å", "nearest_other_atom_there": "Co at 2.83 Å", "nearest_Ge_there_had_they_not_moved": "1.98 to 2.32 Å", "nearest_Ge_when_it_is_on_its_lattice_site": "6 at 2.48 to 2.72 Å"}, "size_correction_in_the_barrier_eV": 0.01, "by_the_learned_potential_alone": {"barrier_in_all_three_directions_eV": 1.31, "energies_along_the_limiting_hop_without_size_correction_eV": [0.0, 0.2, 0.89, 1.3, 1.11, 0.73, 0.54], "limiting_hop_bows_by_Å": 0.3}}, "structure": {"cell": {"a": 10.612, "b": 6.71, "c": 6.217, "beta": 118.66}, "sites": [["Co", "4c", 0.25, 0.25, 0], ["Co", "8f", 0.0759, 0.2453, 0.1553], ["Co", "8f", 0.1731, 0.4169, 0.5841], ["Ge", "4e", 0, 0.605, 0.25], ["Ge", "8f", 0.1506, 0.0684, 0.5568]], "relaxed_in": "r²SCAN", "starting_structure": "a calculated one from the Open Quantum Materials Database"}, "ground_state": {"method": "r²SCAN", "program": "dft", "energy_above_hull_meV_per_atom": 77, "magnetic_order": "antiferromagnetic"}, "notes_on_the_results": {"notes": ["In PET-OMat the perfect supercell is slightly unstable: relaxed from small random shifts, its atoms end up to 0.31 Å from their sites, and its energy falls by 5.7 meV per atom, or 0.36 eV in all. The hops are those of the distorted supercell, with one of each kind standing for the rest.", "As the potential relaxes it, without DFT, the vacancy is lowest at Co3. It is 0.32 eV higher at Co2 and 0.56 eV higher at Co1.", "The path also needs 1 other kind of hop, with a lower saddle, which this calculation left to the potential. Only hops between Co's own sites were tried, though in an alloy a path through another element's may be lower.", "The supercell's net moment is 1.1 μB with the vacancy at rest, and 0.7 at the saddle, where the moving Co has 1.6. Each was started from one pattern of spins, and other states of the spins or orbitals, which weren't searched, could shift the barrier. Hops that differ only in the spins of their two sites count as one, so another of them may be lower.", "On the potential's vacancy and saddle, r²SCAN found forces of 0.32 eV/Å (rms). Relaxing them in r²SCAN moved atoms by up to 0.22 Å. That took 5 steps for the vacancy and 3 steps for the saddle.", "Of 11 candidate hops, the potential has a finished band for 7. With no correction for the cell's size, it has the limiting hop's top at 1.30 eV. The lowest hops that this calculation left to the potential are one from Co3 to Co2, of 2.61 Å, with its top at 0.89 eV; one from Co3 to Co2, of 2.60 Å, at 1.22 eV; one from Co3 to Co2, of 2.62 Å, at 1.39 eV. Those with no finished band include one from Co2 to Co1, of 2.46 Å along [1 0 −1], whose roughly relaxed middle lies at 1.80 eV.", "The easiest path takes 1.59 eV, by a calculation that rests partly on structures which only the potential relaxed.", "In the supercell the potential has 1.25 eV for the saddle that limits its own easiest path, and on the same structures, with no atom moved, a second potential, MACE-MPA-0, has 1.23 eV."]}, "run_times": {"this_property": ["The learned potential PET-OMat, relaxations and nudged elastic bands for a vacancy's hops, then single points of the smaller cell in MACE-MPA-0 (63 atoms, at least 7 paths, minima and saddles relaxed again with 319 atoms): 4.0 min on 16 vCPUs (AMD EPYC).", "The learned potential PET-OMat, finite-difference Hessian to precondition DFT's steps, 4 runs (63 atoms): 32 to 39 s each on 4 vCPUs (AMD EPYC), summing to 2.3 min.", "r²SCAN single point, 24 runs (63 atoms, 72 k-points, spin-polarised): 6.6 to 24 min each on 16 vCPUs, summing to 4.1 h.", "Together these used 67 vCPU-hours."]}}